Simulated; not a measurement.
{"reaction": "Ir(C5Me5)(CO)2 + H2 → IrH(CO)2 + C5Me5H", "what": "Exchange of C5Me5 in dicarbonyl(pentamethylcyclopentadienyl)iridium with H2, in the gas", "ligands": {"C5Me5": "pentamethylcyclopentadienyl", "CO": "carbonyl"}, "about": "Each species is calculated as one uncharged molecule in vacuum, in its lowest form found, whatever its form in a real solid, liquid or vapour. Molecules are chosen to fill series, and some have never been made.", "series": ["Exchange of X in Ir(CO)2X with H2, in the gas"], "method": {"program": "The DFT code, in Gaussian basis sets, with all electrons and scalar relativity (X2C).", "structures": "Shapes, conformers and spins were searched with the learned potential OrbMol-v2. The lowest few of each spin were then relaxed in PBE0-D3(BJ), which also gave the harmonic vibrations. That used x2c-TZVPPall on C and H, and the energies' basis on other atoms.", "energies": "Single points on those structures, each with a search for lower electronic states, in x2c-TZVPPall (quadruple zeta from K on) with added diffuse functions, and with no counterpoise correction. Open shells are unrestricted, and so is a singlet where that lowers it. Each species has the spin that is lowest in ωB97M-V, which is the main method. ωB97M(2) is a double hybrid. Its second-order term can fail badly for a partly filled d shell, above all in the first row.", "CCSD(T)": "On restricted Hartree–Fock orbitals, in x2c-TZVPPall, plus MP2's change on going to x2c-QZVPPall with added diffuse functions. Hf to Hg instead have cc-pwCVTZ-PP and cc-pwCVQZ-PP, with core potentials. The valence is correlated, with any shells just under it, and the rest is frozen. It isn't extrapolated to a complete basis.", "thermal_terms": "An ideal gas at 1 bar, of rigid rotors with PBE0-D3(BJ)'s unscaled harmonic vibrations. The entropy of modes under about 100 cm⁻¹ is damped by Grimme's formula. Only one conformer counts, so entropies and free energies of floppy molecules are rough. All the methods share these terms, and the spin–orbit shift.", "charges_and_bond_orders": "Intrinsic charges and spin populations come from the DFT code's own form of intrinsic atomic orbitals, and bond orders are Wiberg–Mayer indices in similar orbitals.", "spin_orbit_coupling": "Its shift is that of self-consistent two-component PBE0, in a triple-zeta basis with spin–orbit core potentials on heavy atoms. A light degenerate radical has its first-order lowering instead, and a free F, Cl or Br atom has its hydride's shift plus that lowering (an atom's from the DFT code's built-in PBE atom)."}, "check_against_measurements": "This reaction counts as unchecked, as the check had too few cases like it. On 30 measured exchange enthalpies (nearly all the mean, per ligand, of replacing all of a centre's halides, methyls or hydrides with HF or water), ωB97M-V is off by a mean of 5 kJ/mol (11%), and passes the marks that were set beforehand.", "check_of_the_search": "Of 139 random reactions that were searched again, with 2.5 times the effort and other random starts, 0 of 263 species and 2 of 32 saddles came out over 4 kJ/mol lower. The largest fall in a barrier was 41 kJ/mol (13%). The reaction enthalpies moved by a mean of 0.1 kJ/mol (0.04%). That leaves out 1 whose repeat hadn't ended.", "products_less_reactants": {"enthalpy_at_298_K_kJ_per_mol": {"ωB97M-V": 220.0, "PBE0-D3(BJ)": 214.8, "r²SCAN-D4": 211.5, "ωB97M(2)": 250.6, "CCSD(T)": 221.2}, "agreement": "The 5 values agree on its sign. They span 39 kJ/mol, or 18% of ωB97M-V's.", "its_parts_kJ_per_mol": {"ωB97M-V electronic energy": 210.6, "spin–orbit shift": -0.8, "PBE0-D3(BJ) zero-point energy": 16.3, "heating to 298 K": -6.0}, "PBE0-D3(BJ)_entropy_at_298_K_J_per_mol_K": 79, "ωB97M-V_Gibbs_energy_at_1_bar_kJ_per_mol": {"298 K": 196, "500 K": 180, "700 K": 165}, "D3(BJ)_dispersion's_part_of_PBE0's_value_kJ_per_mol": 22.4}, "barrier": {"path": "One step, in the reactant's spin, in which one molecule of the co-reactant binds to the centre, and passes a hydrogen to the leaving ligand's donor atom. No other mechanism was searched, and one may be faster. Oxidative addition followed by reductive elimination, a common path on a centre with d electrons to spare, wasn't searched.", "search": "It's the lowest found in 16 tries with the learned potential OrbMol-v2, refined in PBE0-D3(BJ). Only the potential's own saddle, which lies close by, was followed downhill to both sides.", "check_against_measurements": "This kind of step is unchecked, as the check had no such case. A check on 9 measured activation energies (of β-hydride elimination from alkyls of B, Al and Ga, and of the decay of SiH4, Si2H6 and GeH4) missed its marks, as only 5 gave a saddle in PBE0. With ωB97M-V added for such saddles, 9 of the same cases give one, and ωB97M-V is off by a mean of 10 kJ/mol (6.3%), and most on Si2H6, whose saddle lies under its products. Its changes between like molecules are 83% off, and too few are clear for a verdict.", "notes": ["In enthalpy the saddle lies below the separate products, so parting those takes more than this barrier."], "from_the_separate_reactants_to_the_saddle_without_tunnelling": {"enthalpy_at_298_K_kJ_per_mol": {"ωB97M-V": 166.5, "PBE0-D3(BJ)": 145.3, "r²SCAN-D4": 137.7, "ωB97M(2)": 172.1, "CCSD(T)": 163.3}, "agreement": "The 5 values agree on its sign. They span 34 kJ/mol, or 21% of ωB97M-V's.", "its_parts_kJ_per_mol": {"ωB97M-V electronic energy": 168.5, "spin–orbit shift": -0.5, "PBE0-D3(BJ) zero-point energy": 4.6, "heating to 298 K": -6.0}, "PBE0-D3(BJ)_entropy_at_298_K_J_per_mol_K": -107, "ωB97M-V_Gibbs_energy_at_1_bar_kJ_per_mol": {"298 K": 198, "500 K": 223, "700 K": 249}, "D3(BJ)_dispersion's_part_of_PBE0's_value_kJ_per_mol": -7.1}, "saddle_in_PBE0-D3(BJ)": {"imaginary_wavenumber_cm⁻¹": 1021, "breaking": [{"bond": "H–H", "length_Å": 1.124, "order": 0.33}, {"bond": "Ir–C", "length_Å": 2.822, "order": 0.04}], "forming": [{"bond": "C–H", "length_Å": 1.522, "order": 0.34}, {"bond": "Ir–H", "length_Å": 1.683, "order": 0.36}], "moving_hydrogen's_intrinsic_charge_e": 0.11, "centre's_intrinsic_charge_e": 0.41, "atoms_Å": "Ir 0.000 0.000 0.000; C 1.631 -3.121 -1.399; C 1.131 -2.584 -0.099; C 1.719 -2.770 1.176; C 3.156 -3.070 1.421; C 0.810 -2.354 2.150; C 1.094 -2.231 3.607; C -0.418 -2.014 1.532; C -1.696 -1.767 2.266; C -0.289 -2.202 0.123; C -1.369 -2.760 -0.761; H 1.272 -2.527 -2.239; H 2.721 -3.128 -1.439; H 1.288 -4.149 -1.550; H 3.284 -3.652 2.336; H 3.600 -3.637 0.603; H 3.743 -2.153 1.545; H 1.793 -3.000 3.940; H 1.541 -1.263 3.851; H 0.185 -2.328 4.202; H -2.491 -1.442 1.596; H -2.031 -2.683 2.762; H -1.582 -1.001 3.034; H -2.354 -2.380 -0.490; H -1.397 -3.851 -0.666; H -1.200 -2.523 -1.812; C -1.695 0.317 -0.730; O -2.735 0.531 -1.153; C 0.450 1.784 -0.212; O 0.748 2.877 -0.370; H 1.519 -0.210 0.695; H 1.499 -1.112 0.025"}}, "rates": {"method": "Transition-state theory for this one path, with no tunnelling or recrossing, for a free precursor molecule in 100 Pa of the co-reactant. It's capped where the step or its reverse would outrun the collisions of hard spheres 5 Å across. Oxidative addition followed by reductive elimination, a common path on a centre with d electrons to spare, wasn't searched. It's the forward rate alone, in the high-pressure limit, so a small molecule at a reactor's pressure can be far slower, and a surface far faster. The rates aren't checked against measurements, and an error of 10 kJ/mol changes one 8-fold at 300 °C. The methods share their entropies, whose error can be tenfold too, and isn't in the spread.", "200 °C": {"log10_of_the_rate_per_s": {"ωB97M-V": -14.3, "PBE0-D3(BJ)": -12.9, "r²SCAN-D4": -12.6, "ωB97M(2)": -16.9, "CCSD(T)": -13.9}, "spread_across_methods_in_powers_of_ten": 4.3, "in_ωB97M-V": {"set_by": "the saddle", "ΔH_kJ_per_mol": 164, "log10_of_the_prefactor_of_exp(−ΔH/RT)_per_s": 3.9}}, "300 °C": {"log10_of_the_rate_per_s": {"ωB97M-V": -11.1, "PBE0-D3(BJ)": -9.2, "r²SCAN-D4": -8.6, "ωB97M(2)": -12.1, "CCSD(T)": -10.8}, "spread_across_methods_in_powers_of_ten": 3.6, "in_ωB97M-V": {"set_by": "the saddle", "ΔH_kJ_per_mol": 163, "log10_of_the_prefactor_of_exp(−ΔH/RT)_per_s": 3.8}}, "400 °C": {"log10_of_the_rate_per_s": {"ωB97M-V": -8.9, "PBE0-D3(BJ)": -7.3, "r²SCAN-D4": -6.7, "ωB97M(2)": -9.3, "CCSD(T)": -8.6}, "spread_across_methods_in_powers_of_ten": 2.7, "in_ωB97M-V": {"set_by": "the saddle", "ΔH_kJ_per_mol": 163, "log10_of_the_prefactor_of_exp(−ΔH/RT)_per_s": 3.8}}}, "species": [{"species": "Ir(C5Me5)(CO)2", "name": "dicarbonyl(pentamethylcyclopentadienyl)iridium", "formula": "C12H15IrO2", "spin": "singlet", "spins_tried": ["singlet", "triplet"], "starts_relaxed": {"by the learned potential": 30, "by DFT, until clearly higher": 2}, "in_PBE0-D3(BJ)": {"bonds_to_the_centre": [{"ligand": "C5Me5", "count": 1, "binds": "by 5 of its 5 possible donor atoms", "distances_Å": {"Ir–C": [2.234, 2.238, 2.271, 2.277, 2.278]}, "sum_of_those_bonds'_orders": 1.03, "ligand's_intrinsic_charge_e": -0.29}, {"ligand": "CO", "count": 2, "distances_Å": {"Ir–C": 1.843}, "bond_order": 1.12, "relaxed_force_constant_N_per_m": 441, "ligand's_intrinsic_charge_e": -0.17}], "angles_degrees": {"C–Ir–C": [89], "C–Ir–C5Me5": [136]}, "centre's_charge_e": {"intrinsic": 0.62, "Bader": 0.53}, "dipole_moment_D": 5.09, "highest_filled_level_eV": -5.42, "orbital_gap_eV": 4.89, "zero_point_energy_kJ_per_mol": 631.0, "entropy_at_298_K_J_per_mol_K": 560, "strongest_harmonic_infrared_bands_[cm⁻¹,km/mol]": [[2054, 930], [2116, 1030], [3040, 105], [3049, 62], [3149, 51]], "atoms_Å": "Ir 0.000 0.000 0.000; C 1.130 -2.640 -1.794; C 0.558 -2.147 -0.511; C 1.287 -1.767 0.642; C 2.768 -1.785 0.796; C 0.335 -1.439 1.676; C 0.679 -1.080 3.081; C -0.984 -1.676 1.175; C -2.250 -1.614 1.955; C -0.848 -2.062 -0.193; C -1.962 -2.469 -1.096; H 0.486 -2.399 -2.639; H 2.108 -2.201 -1.988; H 1.250 -3.728 -1.770; H 3.105 -2.760 1.163; H 3.269 -1.594 -0.152; H 3.105 -1.032 1.507; H 0.800 -1.982 3.687; H 1.610 -0.518 3.134; H -0.102 -0.473 3.538; H -3.095 -1.347 1.321; H -2.470 -2.582 2.415; H -2.190 -0.874 2.752; H -2.882 -1.939 -0.856; H -2.158 -3.541 -1.001; H -1.725 -2.269 -2.141; C -0.670 0.905 -1.459; O -1.099 1.451 -2.375; C 0.589 1.611 0.673; O 0.960 2.607 1.112"}}, {"species": "H2", "name": "hydrogen", "formula": "H2", "smiles": "[H][H]", "spin": "singlet"}, {"species": "IrH(CO)2", "name": "dicarbonylhydridoiridium", "formula": "C2HIrO2", "spin": "singlet", "spins_tried": ["singlet", "triplet"], "starts_relaxed": {"by the learned potential": 22, "by DFT, until clearly higher": 12}, "in_PBE0-D3(BJ)": {"bonds_to_the_centre": [{"ligand": "H", "count": 1, "distances_Å": {"Ir–H": 1.532}, "bond_order": 0.92, "relaxed_force_constant_N_per_m": 354, "ligand's_intrinsic_charge_e": 0.03}, {"ligand": "CO", "count": 2, "distances_Å": {"Ir–C": 1.883}, "bond_order": 0.99, "relaxed_force_constant_N_per_m": 315, "ligand's_intrinsic_charge_e": -0.09}], "angles_degrees": {"C–Ir–C": [151], "C–Ir–H": [86]}, "centre's_charge_e": {"intrinsic": 0.15, "Bader": 0.32}, "dipole_moment_D": 1.38, "highest_filled_level_eV": -6.93, "orbital_gap_eV": 3.9, "zero_point_energy_kJ_per_mol": 64.1, "entropy_at_298_K_J_per_mol_K": 331, "strongest_harmonic_infrared_bands_[cm⁻¹,km/mol]": [[225, 9], [449, 90], [621, 12], [2084, 2052], [2175, 106]], "atoms_Å": "Ir 0.000 0.000 0.000; H 0.226 -1.398 -0.582; C -1.836 -0.409 -0.095; O -2.920 -0.657 -0.347; C 1.637 0.451 -0.815; O 2.534 0.694 -1.476"}}, {"species": "C5Me5H", "name": "pentamethylcyclopentadiene", "formula": "C10H16", "smiles": "CC1=C(C)C(C)C(C)=C1C", "spin": "singlet"}], "run_times": ["search over shapes, conformers and spins, with the learned potential OrbMol-v2, 4 runs (2 to 30 atoms): 10 to 398 s each on 4 vCPUs (AMD EPYC).", "PBE0-D3(BJ) relaxations and vibrations, in the DFT code (30 atoms): 586 s on 16 vCPUs (AMD EPYC).", "single points in four functionals, with PBE0's charges and bond orders, in the DFT code, 2 runs (30 to 32 atoms): 241 to 325 s each on 16 vCPUs (AMD EPYC).", "PBE0-D3(BJ) relaxations and vibrations, in the DFT code, 2 runs (2 to 6 atoms): 3 to 1,469 s each on 4 vCPUs (AMD EPYC).", "single points in four functionals, with PBE0's charges and bond orders, in the DFT code, 2 runs (2 to 6 atoms): 10 to 126 s each on 4 vCPUs (AMD EPYC).", "PBE0-D3(BJ) relaxations and vibrations, in the DFT code (26 atoms): 76 s on 8 vCPUs (AMD EPYC).", "single points in four functionals, with PBE0's charges and bond orders, in the DFT code (26 atoms): 93 s on 8 vCPUs (AMD EPYC).", "PBE0 single points without and with spin–orbit coupling, in the DFT code, 2 runs (30 to 32 atoms): 25 to 32 s each on 16 vCPUs (AMD EPYC).", "CCSD(T) in a triple-zeta basis, and MP2 in a quadruple-zeta one, in the DFT code, 2 runs (30 to 32 atoms): 95 to 132 s each on one H200.", "PBE0 single points without and with spin–orbit coupling, in the DFT code, 2 runs (2 to 6 atoms): 3 to 8 s each on 4 vCPUs (AMD EPYC).", "CCSD(T) in a triple-zeta basis, and MP2 in a quadruple-zeta one, in the DFT code (2 atoms): 3 s on 4 vCPUs (AMD EPYC).", "CCSD(T) in a triple-zeta basis, and MP2 in a quadruple-zeta one, in the DFT code (6 atoms): 34 s on 8 vCPUs (AMD EPYC).", "PBE0 single points without and with spin–orbit coupling, in the DFT code (26 atoms): 14 s on 8 vCPUs (AMD EPYC).", "CCSD(T) in a triple-zeta basis, and MP2 in a quadruple-zeta one, in the DFT code (26 atoms): 394 s on 32 vCPUs (AMD EPYC).", "search for the saddle point, with the learned potential OrbMol-v2 (32 atoms): 838 s on 4 vCPUs (AMD EPYC).", "PBE0-D3(BJ) saddle search and vibrations, in the DFT code (32 atoms): 354 s on 16 vCPUs (AMD EPYC)."]}